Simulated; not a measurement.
{"formula": "BeZnSi2As4", "space_group": "I-4", "property": "point defect", "of": {"defect": "interstitial H"}, "method": {"name": "HSE06 supercell at one k-point, with the atoms held where r²SCAN left them after a search in PBEsol, and corrected for its size", "program": "VASP 6.6.1, with our DFT code for the band gap and the permittivities, and pydefect 0.10.1 for the correction", "known_error": "Hydrogen's levels were 0.09 eV from measured ones on average in eight semiconductors."}, "notes": ["Charges from +1 to −1 were calculated, in a supercell of 48 atoms whose images lie 10.2 Å apart. There, at one mean-value k-point, away from Γ, VASP relaxed ten defect structures with PBEsol, and then, with r²SCAN, the best at each charge that the defect held. A relaxation stops, often at its first step in the second functional, once it is predicted to gain under 4 meV more in the first or 8 meV in the second, and that gain is counted. One that runs out of steps may have up to 50 meV left. The size correction (after Kumagai and Oba) uses a static permittivity of 11.5 to 11.7 by axis.", "Only its likeliest places were calculated, so a lower one may have been missed. Only the nearest neighbours are listed, so longer bonds may be left out.", "The remaining notes are on the crystal's structure and ground state.", "The gap in r²SCAN is typically 20 to 30% too narrow, by our tests."], "values": {"host_band_gap_eV": 1.76, "stable_charges": [1, -1], "transition_levels": [{"charges": "+1/-1", "above_valence_band_eV": 0.89, "below_conduction_band_eV": 0.87}]}, "structure": {"cell": {"a": 5.464, "c": 10.814}, "sites": [["Be", "2a", 0, 0, 0], ["Zn", "2c", 0, 0.5, 0.25], ["Si", "2b", 0, 0, 0.5], ["Si", "2d", 0, 0.5, 0.75], ["As", "8g", 0.2374, 0.248, 0.8802]], "relaxed_in": "r²SCAN", "starting_structure": "a calculated one from the Open Quantum Materials Database"}, "ground_state": {"method": "r²SCAN", "program": "our DFT code", "energy_above_hull_meV_per_atom": 10, "magnetic_order": "none"}, "notes_on_the_results": {"notes": ["VASP then ran HSE06 on three of the defect's structures and on the perfect cell, with the atoms held. Those are the states that were stable in r²SCAN or might become so, and the hybrid hasn't tested any other charge. The valence-band top is the perfect cell's highest level, moved by r²SCAN's step from its k-point to the true top, and the gap of 1.8 eV is HSE06's by our DFT code.", "As the Fermi level rises through the gap, the defect's charge goes from +1 to −1. (+1/−1) lies 0.89 eV above the valence-band top and 0.87 eV below the conduction-band bottom. It takes more than one electron at once (negative U), and there the charge 0 lies 0.70 eV higher.", "Counting from the valence-band top, the study from r²SCAN's energies, in the same gap, has (+1/−1) at 0.82 eV.", "At a charge of +1, it has 1 As at 1.53 Å and 1 Be at 1.64 Å. At a charge of −1, it has 1 Si at 1.53 Å."]}, "run_times": {"this_property": ["Our DFT code, r²SCAN single point (8 atoms, 75 k-points): 8 s on 4 vCPUs (AMD EPYC).", "Our DFT code, HSE06 single point with band energies (8 atoms, 5×5×5 k-mesh, bands at 4 k-points): 80 s on 16 vCPUs (AMD EPYC).", "Our DFT code, r²SCAN single point with band energies (8 atoms, 128 k-points, bands at 4 k-points): 11 s on 4 vCPUs (AMD EPYC).", "Our DFT code, r²SCAN DFPT Γ-point phonons, permittivity and Born charges with their ground state (8 atoms, 128 k-points, 432-point k-mesh for the density and further k-points of its own for the field's response): 55 s on 16 vCPUs (AMD EPYC).", "pydefect, finite-size charge corrections, 12 runs: 2 to 3 s each on 4 vCPUs (AMD EPYC), summing to 32 s.", "Its runs, timed or not, include those on the perfect crystal, and the semilocal search for the defect's structures."]}}